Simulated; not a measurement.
{"series": "A free film of α-PbO₂-type (Pbcn) TiO2 with (001) faces, 6 layers of cations thick, in a 2×1 cell, at its crystal's own lattice, with both faces ended alike", "what_changes": "the ending", "about": "These values are gathered from the members' own records, and the series may have further members that aren't given here. A pair of members is compared in the methods that have both. The methods disagree on it if two put it in opposite orders, each by more than any stated margin, and it's otherwise too close to tell if one is within that margin. Signs are counted likewise. A percentage is null where the mean size is within the margin. Agreement between methods doesn't show that they're right.", "quantities": [{"quantity": "the mean surface energy of its two faces, against free H2O at 0 K, in J/m²", "methods_and_checks": ["Single points, in VASP unless another code is named, on r²SCAN+rVV10 structures that the learned potential PET-MAD searched, at 0 K with static nuclei. One-shot HSE06 is HSE06's energy and levels on r²SCAN+rVV10's orbitals, without self-consistency. r²SCAN+rVV10's adsorption energies of water, with no vibrations, against 10 heats measured on oxides' powders: 39% off on average (our mark is 25%), and 10 are too large in size; the changes between them are 59% off (mark 50%), and 26 of 33 go the right way. This missed our marks. r²SCAN+rVV10's adsorption energies of water and ammonia, with no vibrations, against 6 from thermal desorption off single faces of TiO2 and MgO: 24% off on average (our mark is 25%), and 5 are too large in size; the changes between them are 40% off (mark 50%), and 6 of 6 go the right way. This met our marks. r²SCAN+rVV10's surface energies with water, against 7 measured on powders: 62% off on average (our mark is 25%), and 0 are too large in size; the changes between them are 92% off (mark 50%), and 13 of 17 go the right way. This missed our marks. A search with twice the effort, from another seed, found a lower form, by over 0.02 J/m², in 3 of 34 films with an ending or moved ions that keep their phase. The largest gain was 0.09 J/m², or 8% of their mean surface energy. The records give the forms so found, but a film with no such start may have missed as much."], "members": [{"member": "3 × (H2O taken up) on each face", "r²SCAN+rVV10": 0.145, "r²SCAN": 0.057, "PBEsol": -0.044, "LDA": -0.215, "one-shot HSE06": 0.093}, {"member": "5 × (H2O taken up) on each face", "note": "Some of its molecules are on no cation, and its levels depend on how those are turned, so they aren't compared.", "r²SCAN+rVV10": -0.506, "r²SCAN": -0.498, "PBEsol": -0.606, "LDA": -1.019, "one-shot HSE06": -0.336}], "agreement": {"margin": 0.02, "all methods": {"on_each_member's_sign": {"agree": 1, "disagree": 1}, "on_each_pair's_order": {"agree": 1, "disagree": 0}}, "r²SCAN against r²SCAN+rVV10": {"on_each_member's_sign": {"agree": 2, "disagree": 0}, "on_each_pair's_order": {"agree": 1, "disagree": 0}, "mean_difference": -0.04, "mean_absolute_difference_as_percent_of_the_mean_size": 14.7, "mean_absolute_difference_in_changes_between_members_as_percent_of_their_mean_size": 14.7}, "PBEsol against r²SCAN+rVV10": {"on_each_member's_sign": {"agree": 1, "disagree": 1}, "on_each_pair's_order": {"agree": 1, "disagree": 0}, "mean_difference": -0.144, "mean_absolute_difference_as_percent_of_the_mean_size": 44.4, "mean_absolute_difference_in_changes_between_members_as_percent_of_their_mean_size": 13.7}, "LDA against r²SCAN+rVV10": {"on_each_member's_sign": {"agree": 1, "disagree": 1}, "on_each_pair's_order": {"agree": 1, "disagree": 0}, "mean_difference": -0.436, "mean_absolute_difference_as_percent_of_the_mean_size": 134.1, "mean_absolute_difference_in_changes_between_members_as_percent_of_their_mean_size": 23.5}, "one-shot HSE06 against r²SCAN+rVV10": {"on_each_member's_sign": {"agree": 2, "disagree": 0}, "on_each_pair's_order": {"agree": 1, "disagree": 0}, "mean_difference": 0.059, "mean_absolute_difference_as_percent_of_the_mean_size": 34.1, "mean_absolute_difference_in_changes_between_members_as_percent_of_their_mean_size": 34.1}}}, {"quantity": "the film's energy over the compound's usual crystal, against free H2O at 0 K, in meV per cation", "methods_and_checks": ["Single points, in VASP unless another code is named, on r²SCAN+rVV10 structures that the learned potential PET-MAD searched, at 0 K with static nuclei. One-shot HSE06 is HSE06's energy and levels on r²SCAN+rVV10's orbitals, without self-consistency. r²SCAN+rVV10's adsorption energies of water, with no vibrations, against 10 heats measured on oxides' powders: 39% off on average (our mark is 25%), and 10 are too large in size; the changes between them are 59% off (mark 50%), and 26 of 33 go the right way. This missed our marks. r²SCAN+rVV10's adsorption energies of water and ammonia, with no vibrations, against 6 from thermal desorption off single faces of TiO2 and MgO: 24% off on average (our mark is 25%), and 5 are too large in size; the changes between them are 40% off (mark 50%), and 6 of 6 go the right way. This met our marks. r²SCAN+rVV10's surface energies with water, against 7 measured on powders: 62% off on average (our mark is 25%), and 0 are too large in size; the changes between them are 92% off (mark 50%), and 13 of 17 go the right way. This missed our marks. A search with twice the effort, from another seed, found a lower form, by over 0.02 J/m², in 3 of 34 films with an ending or moved ions that keep their phase. The largest gain was 0.09 J/m², or 8% of their mean surface energy. The records give the forms so found, but a film with no such start may have missed as much."], "members": [{"member": "3 × (H2O taken up) on each face", "r²SCAN+rVV10": 10.9, "r²SCAN": -4.6, "PBEsol": -34.4, "LDA": -83.9, "one-shot HSE06": 15.4}, {"member": "5 × (H2O taken up) on each face", "note": "Some of its molecules are on no cation, and its levels depend on how those are turned, so they aren't compared.", "r²SCAN+rVV10": -157.9, "r²SCAN": -148.5, "PBEsol": -180.0, "LDA": -292.6, "one-shot HSE06": -95.9}], "agreement": {"margin": 3.0, "all methods": {"on_each_member's_sign": {"agree": 1, "disagree": 1}, "on_each_pair's_order": {"agree": 1, "disagree": 0}}, "r²SCAN against r²SCAN+rVV10": {"on_each_member's_sign": {"agree": 1, "disagree": 1}, "on_each_pair's_order": {"agree": 1, "disagree": 0}, "mean_difference": -3.05, "mean_absolute_difference_as_percent_of_the_mean_size": 14.8, "mean_absolute_difference_in_changes_between_members_as_percent_of_their_mean_size": 14.8}, "PBEsol against r²SCAN+rVV10": {"on_each_member's_sign": {"agree": 1, "disagree": 1}, "on_each_pair's_order": {"agree": 1, "disagree": 0}, "mean_difference": -33.7, "mean_absolute_difference_as_percent_of_the_mean_size": 39.9, "mean_absolute_difference_in_changes_between_members_as_percent_of_their_mean_size": 13.7}, "LDA against r²SCAN+rVV10": {"on_each_member's_sign": {"agree": 1, "disagree": 1}, "on_each_pair's_order": {"agree": 1, "disagree": 0}, "mean_difference": -115.0, "mean_absolute_difference_as_percent_of_the_mean_size": 136.0, "mean_absolute_difference_in_changes_between_members_as_percent_of_their_mean_size": 23.6}, "one-shot HSE06 against r²SCAN+rVV10": {"on_each_member's_sign": {"agree": 2, "disagree": 0}, "on_each_pair's_order": {"agree": 1, "disagree": 0}, "mean_difference": 33.2, "mean_absolute_difference_as_percent_of_the_mean_size": 39.4, "mean_absolute_difference_in_changes_between_members_as_percent_of_their_mean_size": 34.1}}}, {"quantity": "the film's gap, in eV", "methods_and_checks": ["Single points, in VASP unless another code is named, on r²SCAN+rVV10 structures that the learned potential PET-MAD searched, at 0 K with static nuclei. One-shot HSE06 is HSE06's energy and levels on r²SCAN+rVV10's orbitals, without self-consistency. The crystals' ionisation energies in HSE06, one-shot or self-consistent, against 9 from photoemission on oxides and GaN: 7% off on average (our mark is 10%), and 3 are too large in size; the changes between them are 71% off (mark 50%), and 24 of 27 go the right way. This missed our marks. A search with twice the effort, from another seed, found a lower form, by over 0.02 J/m², in 3 of 34 films with an ending or moved ions that keep their phase. The largest gain was 0.09 J/m², or 8% of their mean surface energy. The records give the forms so found, but a film with no such start may have missed as much. With hydrogen on the faces, the levels depend on which of several nearly tied arrangements is lowest. In 33 of our first 94 watered films with several forms, those within 0.1 eV of each other differed by over 0.5 eV in the vacuum's step, and by up to 1.9 eV, or 30% of an ionisation energy. One-shot gaps are wider than self-consistent ones by 10% in TiO2, 32% in CeO2, and within 5% of them in our other compounds that had both."], "members": [{"member": "3 × (H2O taken up) on each face", "r²SCAN+rVV10": 2.98, "one-shot HSE06": 4.59}, {"member": "5 × (H2O taken up) on each face", "note": "Some of its molecules are on no cation, and its levels depend on how those are turned, so they aren't compared."}, {"member": "2 × (HF taken up) on each face", "r²SCAN+rVV10": 3.06, "one-shot HSE06": 4.67}], "agreement": {"margin": 0.05, "one-shot HSE06 against r²SCAN+rVV10": {"on_each_member's_sign": {"agree": 2, "disagree": 0}, "on_each_pair's_order": {"agree": 1, "disagree": 0}, "mean_difference": 1.61, "mean_absolute_difference_as_percent_of_the_mean_size": 53.3, "mean_absolute_difference_in_changes_between_members_as_percent_of_their_mean_size": 0.0}}}, {"quantity": "the crystal's ionisation energy through the film's faces, as their mean, in eV", "methods_and_checks": ["Single points, in VASP unless another code is named, on r²SCAN+rVV10 structures that the learned potential PET-MAD searched, at 0 K with static nuclei. One-shot HSE06 is HSE06's energy and levels on r²SCAN+rVV10's orbitals, without self-consistency. The crystals' ionisation energies in HSE06, one-shot or self-consistent, against 9 from photoemission on oxides and GaN: 7% off on average (our mark is 10%), and 3 are too large in size; the changes between them are 71% off (mark 50%), and 24 of 27 go the right way. This missed our marks. A search with twice the effort, from another seed, found a lower form, by over 0.02 J/m², in 3 of 34 films with an ending or moved ions that keep their phase. The largest gain was 0.09 J/m², or 8% of their mean surface energy. The records give the forms so found, but a film with no such start may have missed as much. With hydrogen on the faces, the levels depend on which of several nearly tied arrangements is lowest. In 33 of our first 94 watered films with several forms, those within 0.1 eV of each other differed by over 0.5 eV in the vacuum's step, and by up to 1.9 eV, or 30% of an ionisation energy. One-shot gaps are wider than self-consistent ones by 10% in TiO2, 32% in CeO2, and within 5% of them in our other compounds that had both."], "members": [{"member": "3 × (H2O taken up) on each face", "r²SCAN+rVV10": 6.59, "one-shot HSE06": 7.25}, {"member": "5 × (H2O taken up) on each face", "note": "Some of its molecules are on no cation, and its levels depend on how those are turned, so they aren't compared."}, {"member": "2 × (HF taken up) on each face", "r²SCAN+rVV10": 8.03, "one-shot HSE06": 8.68}], "agreement": {"margin": 0.05, "one-shot HSE06 against r²SCAN+rVV10": {"on_each_member's_sign": {"agree": 2, "disagree": 0}, "on_each_pair's_order": {"agree": 1, "disagree": 0}, "mean_difference": 0.655, "mean_absolute_difference_as_percent_of_the_mean_size": 9.0, "mean_absolute_difference_in_changes_between_members_as_percent_of_their_mean_size": 0.7}}}, {"quantity": "the energy of the change from the bare film, against free H2O at 0 K, in eV for each (H2O taken up)", "methods_and_checks": ["Single points, in VASP unless another code is named, on r²SCAN+rVV10 structures that the learned potential PET-MAD searched, at 0 K with static nuclei. One-shot HSE06 is HSE06's energy and levels on r²SCAN+rVV10's orbitals, without self-consistency. r²SCAN+rVV10's adsorption energies of water, with no vibrations, against 10 heats measured on oxides' powders: 39% off on average (our mark is 25%), and 10 are too large in size; the changes between them are 59% off (mark 50%), and 26 of 33 go the right way. This missed our marks. r²SCAN+rVV10's adsorption energies of water and ammonia, with no vibrations, against 6 from thermal desorption off single faces of TiO2 and MgO: 24% off on average (our mark is 25%), and 5 are too large in size; the changes between them are 40% off (mark 50%), and 6 of 6 go the right way. This met our marks. r²SCAN+rVV10's surface energies with water, against 7 measured on powders: 62% off on average (our mark is 25%), and 0 are too large in size; the changes between them are 92% off (mark 50%), and 13 of 17 go the right way. This missed our marks. A search with twice the effort, from another seed, found a lower form, by over 0.02 J/m², in 3 of 34 films with an ending or moved ions that keep their phase. The largest gain was 0.09 J/m², or 8% of their mean surface energy. The records give the forms so found, but a film with no such start may have missed as much."], "members": [{"member": "3 × (H2O taken up) on each face", "r²SCAN+rVV10": -1.451, "r²SCAN": -1.295, "PBEsol": -1.286, "LDA": -1.719, "one-shot HSE06": -1.106}, {"member": "5 × (H2O taken up) on each face", "note": "Some of its molecules are on no cation, and its levels depend on how those are turned, so they aren't compared.", "r²SCAN+rVV10": -1.276, "r²SCAN": -1.122, "PBEsol": -1.121, "LDA": -1.532, "one-shot HSE06": -0.931}], "agreement": {"margin": 0.03, "all methods": {"on_each_member's_sign": {"agree": 2, "disagree": 0}, "on_each_pair's_order": {"agree": 1, "disagree": 0}}, "r²SCAN against r²SCAN+rVV10": {"on_each_member's_sign": {"agree": 2, "disagree": 0}, "on_each_pair's_order": {"agree": 1, "disagree": 0}, "mean_difference": 0.155, "mean_absolute_difference_as_percent_of_the_mean_size": 11.4, "mean_absolute_difference_in_changes_between_members_as_percent_of_their_mean_size": 1.1}, "PBEsol against r²SCAN+rVV10": {"on_each_member's_sign": {"agree": 2, "disagree": 0}, "on_each_pair's_order": {"agree": 1, "disagree": 0}, "mean_difference": 0.16, "mean_absolute_difference_as_percent_of_the_mean_size": 11.7, "mean_absolute_difference_in_changes_between_members_as_percent_of_their_mean_size": 5.7}, "LDA against r²SCAN+rVV10": {"on_each_member's_sign": {"agree": 2, "disagree": 0}, "on_each_pair's_order": {"agree": 1, "disagree": 0}, "mean_difference": -0.262, "mean_absolute_difference_as_percent_of_the_mean_size": 19.2, "mean_absolute_difference_in_changes_between_members_as_percent_of_their_mean_size": 6.9}, "one-shot HSE06 against r²SCAN+rVV10": {"on_each_member's_sign": {"agree": 2, "disagree": 0}, "on_each_pair's_order": {"agree": 1, "disagree": 0}, "mean_difference": 0.345, "mean_absolute_difference_as_percent_of_the_mean_size": 25.3, "mean_absolute_difference_in_changes_between_members_as_percent_of_their_mean_size": 0.0}}}, {"quantity": "the mean surface stress, in N/m", "methods_and_checks": ["Single points, in VASP unless another code is named, on r²SCAN+rVV10 structures that the learned potential PET-MAD searched, at 0 K with static nuclei. One-shot HSE06 is HSE06's energy and levels on r²SCAN+rVV10's orbitals, without self-consistency. It hasn't been checked against measurements. A search with twice the effort, from another seed, found a lower form, by over 0.02 J/m², in 3 of 34 films with an ending or moved ions that keep their phase. The largest gain was 0.09 J/m², or 8% of their mean surface energy. The records give the forms so found, but a film with no such start may have missed as much."], "members": [{"member": "3 × (H2O taken up) on each face", "r²SCAN+rVV10": -0.12}, {"member": "5 × (H2O taken up) on each face", "note": "Some of its molecules are on no cation, and its levels depend on how those are turned, so they aren't compared.", "r²SCAN+rVV10": -0.36}, {"member": "2 × (HF taken up) on each face", "r²SCAN+rVV10": -0.04}]}]}